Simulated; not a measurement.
{"film": "amorphous InGaZnO₄ of low density (4.75 g/cm³)", "defect": "one added H", "method": "Plane-wave PAW DFT in VASP 6.6.1, with the potentials In_d, Ga_d_GW, Zn, O and H, at 450 eV, in a periodic amorphous cell of about 72 metal atoms, made self-consistent at the one k-point (¼, ¼, ¼). Each run begins with a rough one in PBEsol, which in a charged cell gives a BRMIX warning, as it starts from neutral atoms. Every run is a single point at a structure that r²SCAN relaxed in our DFT code, in a cell that a learned potential had quenched. A defect's structure is a minimum from a search about one site. It needn't be the lowest there, nor its charge the stable one. The cell has one defect for about 100 O, and a uniform background cancels any charge. Its O are matched to the perfect film's by the least movement, which also names any vacant site, and a distance from the defect is from the nearest of that site and its H. r²SCAN and LAK are meta-GGAs, and HSE06 is a screened hybrid. A hyperfine coupling, as ESR or ENDOR sees it, is between the cell's one unpaired electron and a nucleus, with the atoms at rest, scalar relativity and no spin–orbit coupling. It has an isotropic (Fermi contact) part and a dipolar one, and its principal values include both. The core's polarisation is included for O, and left out for the metals. The nuclear g-factors are 5.586 for ¹H, −0.758 for ¹⁷O, 1.231 for ¹¹⁵In, 1.344 for ⁶⁹Ga and 0.350 for ⁶⁷Zn, from PySCF's table. An atom's spin is that within its own sphere, so the atoms' spins add up to less than one, and H's small sphere holds only about 37% of a neutral H atom's. The spread is the share of the atoms over which the spin lies, by the participation ratio of their spins' sizes. The pattern's standard deviation is that in field of all the ESR lines together, resolved splittings included, from the couplings of all the cell's In, Ga and H, taken as those isotopes, over all directions, at a g of 2 and in a much greater field. It isn't one line's width, and where one nucleus gives most of it, ESR may see separate lines. In, Ga and Zn count as bonded to O within 2.65, 2.35 and 2.5 Å, and to H within 2.45, 2.2 and 2.25, and H to O within 1.3.", "film's_making": "The film is modelled by 8 cubic, periodic and stoichiometric cells of 168 atoms, with no surface and no hydrogen of their own. A learned potential cooled each from a melt, at 10 K/ps from 1,900 to 700 K, in a swollen box that it then released, which left it less dense, with wider voids. r²SCAN relaxed the cells to zero pressure, though a cube keeps a shear stress of about 1 GPa, and aged them: it put a vacancy (neutral, and +2) or a proton at each O, or a hydride beside each metal atom, relaxed, undid that and relaxed again, and kept any form that was over 0.04 eV lower with no O–O or metal–metal bond. A wider search can still find lower ones. A sputtered or ALD film isn't made so, and its structure may differ.", "known_errors": "Such a form is almost never the stable one, and many sites have none. In eight small radicals in r²SCAN, each element's largest principal values were on average within 3% of those of PySCF with all electrons. In another, whose spin lies in a p orbital of O, r²SCAN's isotropic part there was 50% too large, and HSE06's 4%. At a Zn with spin in its d shell, the core's term that is left out can exceed the isotropic coupling. In six defects' cells in r²SCAN, four k-points moved the largest isotropic coupling by at most 3%, though in three the gap closed, so a larger cell, which wasn't tried, might not hold the electron so. LAK's and HSE06's values are at r²SCAN's structure, and would differ at their own. No second code has repeated a film.", "lab_check": "Against the largest principal values at ten nuclei, of interstitial Zn in ZnSe, H in CaF₂, muonium in MgO and the radicals ZnH, GaO and InO, HSE06's median miss was 5%, with eight within 30%, which passes our bars of 15% and three quarters. r²SCAN's was 5%, and LAK's 6%. But the only Ga and In among them, in GaO and InO, were 46 and 68% too small in HSE06, 30 and 44% in r²SCAN, and 10 and 12% in LAK. We found no measured coupling of a vacancy, or in a film.", "series": "Hyperfine couplings: added H atoms in amorphous InGaZnO₄ of low density (4.75 g/cm³)", "cell": {"name": "cell 7, site 148", "atoms_with_no_defect": "In24 Ga24 Zn24 O96", "side_Å": 13.74, "film's_density_g/cm³": 4.75}, "charge": "0", "hydrogen_is": "H on metal", "about_this_form": ["This form is a minimum in r²SCAN, but not in HSE06. Relaxing it in HSE06 in our DFT code led to another structure, with a move of 2.4 Å and a formation energy about 2.2 eV lower, whose highest electron lies in the conduction band. All values here, HSE06's included, are at r²SCAN's structure."], "electrons": "one fewer than O²⁻, OH⁻, H⁻ and H₂ need, as with a neutral H atom or a hole on O", "energy_over_the_mean_of_the_two_neighbouring_charges'_forms_(at_−1,_the_one_that_was_searched_as_H⁻_on_metal)_in_HSE06_in_dft,_which_is_positive_if_this_form_is_never_the_stable_one_eV": 2.17, "spin's_spread": {"r²SCAN": 0.029, "LAK": 0.029, "HSE06": 0.023}, "atom_with_the_most_spin_in_its_sphere": {"r²SCAN": "H 168", "LAK": "H 168", "HSE06": "H 168"}, "nuclei,_which_are_any_H_and_the_atoms_with_the_most_spin_or_contact_density": [{"nucleus": "¹H of atom 168", "neighbours_(and_how_many_O_each_metal_has)": "In at 1.85 Å (4 O); nearest O at 2.55 and 2.62 Å", "spin_in_s,_p_and_d": {"r²SCAN": "0.226 0.000 0.000", "LAK": "0.226 0.000 0.000", "HSE06": "0.256 0.000 0.000"}, "isotropic_coupling_MHz": {"HSE06": 965}, "principal_values_MHz": {"HSE06": [963, 966, 967]}}, {"nucleus": "¹⁷O of atom 96", "neighbours_(and_how_many_O_each_metal_has)": "Ga at 1.83 Å (4 O), Zn at 2.00 Å (3 O), In at 2.09 Å (4 O)", "from_the_defect_Å": 2.55, "in_the_perfect_film": "Ga at 1.82 Å (4 O), Zn at 2.00 Å (3 O), In at 2.03 Å (4 O)", "moved_from_there_Å": 0.3, "spin_in_s,_p_and_d": {"r²SCAN": "0.004 0.179 0.000", "LAK": "0.005 0.185 0.000", "HSE06": "0.006 0.188 0.000"}, "isotropic_coupling_MHz": {"HSE06": -31}, "principal_values_MHz": {"HSE06": [5, 6, -103]}}, {"nucleus": "¹⁷O of atom 146", "neighbours_(and_how_many_O_each_metal_has)": "Zn at 1.90 Å (4 O), In at 2.05 Å (4 O), In at 2.10 Å (5 O)", "from_the_defect_Å": 2.63, "in_the_perfect_film": "Zn at 1.92 Å (4 O), In at 1.99 Å (4 O), In at 2.13 Å (5 O)", "moved_from_there_Å": 0.09, "spin_in_s,_p_and_d": {"r²SCAN": "0.004 0.149 0.000", "LAK": "0.004 0.155 0.000", "HSE06": "0.005 0.150 0.000"}, "isotropic_coupling_MHz": {"HSE06": -29.6}, "principal_values_MHz": {"HSE06": [-0.9, -1.6, -86.3]}}, {"nucleus": "⁶⁷Zn of atom 60", "neighbours": "O at 1.85, 1.86 and 2.00 Å; nearest metal Ga at 3.13 Å", "from_the_defect_Å": 4.3, "in_the_perfect_film": "O at 1.84, 1.86 and 2.00 Å; nearest metal Ga at 3.11 Å", "moved_from_there_Å": 0.28, "spin_in_s,_p_and_d": {"r²SCAN": "-0.003 0.003 0.018", "LAK": "-0.003 0.002 0.019", "HSE06": "-0.003 0.003 0.010"}, "isotropic_coupling_MHz": {"HSE06": -11.9}, "principal_values_MHz": {"HSE06": [-9.1, -11.8, -14.9]}}, {"nucleus": "¹¹⁵In of atom 10", "neighbours": "O at 2.05, 2.09, 2.09 and 2.15 Å; H at 1.85 Å; nearest metal Ga at 2.91 Å", "from_the_defect_Å": 1.85, "in_the_perfect_film": "O at 1.99, 2.03, 2.07 and 2.14 Å; nearest metal Ga at 2.89 Å", "moved_from_there_Å": 0.15, "spin_in_s,_p_and_d": {"r²SCAN": "-0.030 -0.008 0.049", "LAK": "-0.031 -0.013 0.049", "HSE06": "-0.034 -0.005 0.051"}, "isotropic_coupling_MHz": {"HSE06": -950}, "principal_values_MHz": {"HSE06": [-902, -957, -989]}}, {"nucleus": "⁶⁹Ga of atom 34", "neighbours": "O at 1.80, 1.83, 1.89 and 1.91 Å; nearest metal Zn at 3.04 Å", "from_the_defect_Å": 2.96, "in_the_perfect_film": "O at 1.80, 1.82, 1.88 and 1.92 Å; nearest metal Zn at 3.02 Å", "moved_from_there_Å": 0.09, "spin_in_s,_p_and_d": {"r²SCAN": "-0.002 -0.002 0.001", "LAK": "-0.003 -0.003 0.001", "HSE06": "-0.002 -0.002 0.000"}, "isotropic_coupling_MHz": {"HSE06": -34.5}, "principal_values_MHz": {"HSE06": [-32.8, -35.1, -35.7]}}, {"nucleus": "¹¹⁵In of atom 11", "neighbours": "O at 2.02, 2.04, 2.10, 2.17 and 2.39 Å; nearest metal Zn at 2.95 Å", "from_the_defect_Å": 4.6, "in_the_perfect_film": "O at 2.02, 2.04, 2.13, 2.16 and 2.40 Å; nearest metal Zn at 2.95 Å", "moved_from_there_Å": 0.04, "spin_in_s,_p_and_d": {"r²SCAN": "-0.003 0.001 0.003", "LAK": "-0.003 0.001 0.003", "HSE06": "-0.003 0.002 0.003"}, "isotropic_coupling_MHz": {"HSE06": -76.1}, "principal_values_MHz": {"HSE06": [-64.8, -81.1, -82.4]}}], "ESR_pattern's_standard_deviation_mT": {"whole": {"r²SCAN": 96.0, "LAK": 93.4, "HSE06": 99.3}, "without_the_nucleus_that_adds_most": {"r²SCAN": 17.9, "LAK": 17.5, "HSE06": 19.0}}, "run_times": ["r²SCAN single point with spin, and hyperfine couplings, in VASP (169 atoms): 1,785 s on 16 vCPUs (AMD EPYC).", "LAK single point with spin, and hyperfine couplings, in VASP (169 atoms): 2,343 s on 16 vCPUs (AMD EPYC).", "HSE06 single point with spin, and hyperfine couplings, in VASP (169 atoms): 3,597 s on 32 vCPUs (AMD EPYC)."]}